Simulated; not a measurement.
{"material": "amorphous Sn₆₁Zn₂₀Hf₁₉ oxide", "nominal_atomic_percent": {"Hf": 6.79, "O": 64.29, "Sn": 21.79, "Zn": 7.14}, "how_its_cells_were_made": "The learned potential PET-MAD-S 1.6 cooled 6 melts of about 101 atoms (starting temperature 3200 to 3900 K) at 71 to 220 K/ps, with its pressure corrected to DFT's, to 45% of their starting temperature, and then to 300 K in a few ps. VASP, in r²SCAN+rVV10 without spin, then relaxed each glass's atoms and volume at 0 K. Springs kept the hot anions from pairing. So fast a quench leaves more disorder than a real glass has, and the composition may really crystallise or unmix.", "cell": "Number 1 of 6. One cell's values scatter about the glass's.", "atoms_in_the_cell": {"Hf": 7, "O": 65, "Sn": 22, "Zn": 7}, "structure": {"method": "A learned potential's quench, last relaxed in r²SCAN+rVV10 by our DFT code.", "cubic_cell_side_angstrom": 10.905, "positions_angstrom": {"Hf": [[2.74, 7.29, 7.97], [10.88, 8.15, 1.76], [6.11, 8.28, 10.23], [7.55, 10.01, 5.39], [4.12, 7.74, 4.2], [10.51, 0.18, 3.99], [1.83, 5.22, 3.2]], "O": [[4.72, 7.91, 8.31], [2.18, 7.03, 4.17], [0.9, 6.42, 7.39], [8.54, 9.92, 3.53], [9.81, 9.73, 1.05], [3.27, 5.44, 7.16], [10.06, 9.71, 8.92], [4.16, 5.98, 2.8], [0.33, 9.12, 3.54], [6.6, 8.7, 1.43], [10.63, 3.66, 7.52], [6.33, 0.67, 4.9], [4.9, 9.95, 10.12], [6.75, 2.66, 3.11], [2.51, 6.8, 9.99], [7.77, 10.44, 7.24], [1.42, 9.69, 0.82], [2.01, 3.68, 8.89], [4.11, 2.17, 10.06], [9.8, 1.2, 2.28], [10.76, 8.76, 6.39], [3.88, 0.77, 1.33], [3.17, 9.6, 4.13], [0.38, 2.02, 4.61], [4.82, 3.3, 1.6], [3.93, 4.02, 4.5], [10.65, 7.33, 10.74], [4.96, 3.09, 7.53], [6.29, 5.42, 7.57], [10.51, 4.37, 10.25], [1.31, 0.54, 2.69], [7.23, 8.17, 8.57], [10.13, 1.08, 7.73], [5.22, 6.54, 5.4], [6.43, 4.18, 5.1], [9.08, 3.57, 4.35], [3.13, 8.16, 6.14], [1.38, 4.44, 4.95], [2.54, 4.78, 0.76], [1.12, 10.72, 5.68], [1.51, 6.78, 1.65], [8.98, 0.9, 5.14], [9.32, 7.13, 2.44], [6.58, 0.67, 1.43], [7.81, 9.88, 10.34], [4.08, 0.4, 7.35], [6.8, 1.41, 9.26], [10.8, 4.77, 2.55], [3.81, 1.17, 4.11], [5.67, 9.05, 5.42], [3.83, 8.43, 2.04], [8.03, 7.83, 5.95], [9.86, 1.3, 10.28], [2.12, 3.2, 2.7], [7.21, 5.52, 2.82], [5.24, 6.67, 0.02], [2.42, 2.69, 6.51], [7.91, 6.97, 10.72], [1.6, 1.0, 8.72], [2.0, 9.16, 8.32], [7.92, 2.67, 6.92], [9.32, 6.53, 8.46], [7.52, 3.92, 10.02], [10.21, 6.14, 5.02], [1.26, 2.12, 0.24]], "Sn": [[1.46, 4.5, 6.97], [3.29, 2.06, 8.19], [0.98, 5.7, 10.68], [3.05, 2.77, 0.92], [0.2, 0.5, 0.85], [5.57, 4.33, 3.17], [6.78, 3.43, 8.34], [6.28, 7.44, 6.94], [1.5, 8.76, 5.15], [0.6, 10.45, 7.66], [2.82, 10.21, 2.21], [9.82, 7.04, 6.65], [2.39, 2.45, 4.54], [9.11, 5.43, 3.57], [0.25, 2.58, 9.25], [5.48, 0.85, 10.7], [9.1, 8.16, 9.65], [3.56, 6.72, 0.94], [4.86, 4.69, 6.23], [7.94, 10.16, 1.63], [7.46, 2.41, 4.95], [8.54, 0.34, 8.87]], "Zn": [[9.99, 2.4, 6.2], [8.73, 5.28, 9.9], [7.43, 7.0, 1.69], [3.89, 9.8, 8.44], [10.45, 2.91, 3.0], [4.51, 10.87, 5.51], [5.33, 1.38, 2.9]]}}, "density": {"method": "The volume that VASP's r²SCAN+rVV10 gave after the learned potential's quench.", "known_error": "It was 4% from the measured density (root mean square) in 45 oxide glasses and dense films.", "g_per_cm3": 6.86}, "thermal_conductivity": {"method": "Calculated by the harmonic theory of Allen and Feldman, in r²SCAN+rVV10 without spin, by our plane-wave PAW DFT code. That relaxed the cell's atoms again at its volume, to 0.003 eV/Å, and found its force constants by perturbation theory, at 500 eV and Γ. They were interpolated to 4×4×4 wavevectors, with the long-ranged forces of the Born charges. A mode's diffusivity sums its couplings to the others by the heat flux, and we gave that sum's delta function a Gaussian's standard deviation of 1.1 meV, which is four spacings of the lower half of the modes. The modes have Bose–Einstein statistics, and the structure is frozen at every temperature. Anharmonicity, the long free paths of sound waves, any electrons' heat and a film's interfaces are left out.", "known_error": "It usually reads low, and it failed its check on films. For about 55 bulk oxide glasses at room temperature, it gave a median 0.8 of the measured value, and 0.65 to 1.1 for eight in ten. About a quarter of those were measured as diffusivities, which we multiplied by our own heat capacities. For 19 oxide and nitride films the median was 0.8 too, but that range was 0.5 to 1.6, and it predicted the changes between one laboratory's films no better than assuming none. In–Zn and In–Ga–Zn oxides read 0.45 to 0.75, and no oxide of Hf or Zr could be checked. Other temperatures are nearly unchecked, and the cold values can be much lower still, as Si₃N₄'s was at 100 K.", "cautions": ["Some of these results are doubtful; see the notes after them."], "at_300_k_w_per_m_k": 0.766, "along_x_y_and_z_at_300_k_w_per_m_k": [0.775, 0.787, 0.737], "by_temperature_w_per_m_k": {"100 K": 0.411, "150 K": 0.548, "200 K": 0.647, "250 K": 0.717, "300 K": 0.766, "400 K": 0.828, "500 K": 0.861, "600 K": 0.881}, "notes_on_the_results": {"cautions": ["In this cell, some interpolated modes away from Γ are imaginary, and are left out."]}}, "dielectric_response": {"method": "Perturbation theory in r²SCAN+rVV10 by our DFT code, on a shifted 2×2×2 mesh, with the ions' part from the harmonic modes at Γ. One soft mode can dominate that part in a cell.", "known_error": "These weren't themselves checked against measurements. In 356 oxide cells both constants were a median 2% above those of a method in VASP, whose static constant erred by about 25% against measured oxides. That one was 1.6 to 1.8 times too high for five of nine films with much La or Zr, and only 0.4 to 0.6 of the four highest measured constants, those of Nb₂O₅, SrTa₂O₆, LaLuO₃ and a bismuth borate.", "electronic_dielectric_constant": 4.16, "static_dielectric_constant": 21.3, "mean_born_charges_e": {"Hf": 4.89, "O": -2.15, "Sn": 4.1, "Zn": 2.19}}, "notes_on_the_results": {"remarks": ["1 of the 6 melts showed Bragg peaks at first, and ended amorphous only when cooled again, faster."]}, "run_times": ["r²SCAN+rVV10 relaxation, perturbation theory with a field and Allen–Feldman sums in our DFT code (101 atoms): 529 s on 16 vCPUs (AMD EPYC)."]}